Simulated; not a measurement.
{"material": "amorphous Al₀.₆Be₀.₄O₁.₃ on GaN", "family": "amorphous insulators on GaN and silicon carbide", "design": {"channel": "GaN", "host": "Al", "guest": "Be", "share": 0.4, "nitrogen": 0}, "what": "one periodic stack of amorphous Al₀.₆Be₀.₄O₁.₃ and GaN(0001), with two interfaces", "formula": "Al36Be24Ga120H18N120O87", "method": "Quenched from the melt with the learned potential PET-MAD, and partly relaxed in r²SCAN with the channel's inner planes held. The barriers use this stack's line-up, HSE06 edges for the channel, and dielectric-dependent PBE0 edges for the vibrating glass. The channel is two mirrored halves, whose backs are capped with hydrogen and face each other across a gap.", "check_against_measurements": {"summary": "Barriers for holes were compared with 18 photoemission values from three groups, mostly of simple oxides on GaN. A change of insulator within one group's values was 0.63 eV off, against 1.03 eV for predicting no change, but among the metal oxides alone it was hardly better than predicting no change. Barriers for electrons failed the same check (1.6 eV off, no better than no change), and oxynitrides, the interface's own dipole and the other properties are unchecked.", "properties": {"barrier for holes": {"bar": "missed, with an error in a change of 0.63 eV, where 0.5 was allowed and predicting no change gives 1.03", "least_change_taken_as_resolved": "0.65 eV"}}, "failed": {"barrier for electrons": "an error in a change of 1.63 eV, against a bar of 0.50 and 1.60 for predicting no change"}}, "known_limit": "Against 12 measured cases on GaN and SiC, ten of this method's conduction edges were within about 0.8 eV, as often high as low. MgO's was about 3 eV too low, and that of an oxide of Al and Ti 1.5 eV too high. So a change in the barrier for electrons between insulators was no better than predicting none.", "caveats": ["By our own rule, a cell is partly crystallised if its cations' strongest Bragg peak is over half a perfect crystal's. Glassy ones have 0.15 to 0.4 of it, and some lie between.", "The hybrid's gaps of these glasses can miss those of real films by about 2 eV either way. Silica's is 9.9 eV against a measured 8.9 (Afanas'ev and Stesmans, 2000), and MgO's barriers on GaN are 2.3 eV for holes and 0.1 for electrons, against a measured 1.2 and 2.8 (Supardan and colleagues, 2019)."], "against_photoemission": "This very pair wasn't compared. In the check's Al₂O₃ on GaN, the insulator's conduction edge over the channel's valence edge is 0.13 eV above the median of 3 series of measurements (whose values span 0.8 eV), and the barrier for holes is within 0.1 eV of the median of 2 series of measurements (whose values span 0.8 eV). In the check's Al₀.₆₄Ti₀.₃₆O₁.₆₈ on GaN, the insulator's conduction edge over the channel's valence edge is 1.55 eV above one group's measured value, and the barrier for holes is 0.66 eV above one group's measured value. This design may miss by another amount.", "quench_ps": 14.1, "partly_crystallised": false, "strongest_bragg_peak_of_the_cations": 0.23, "barriers_ev": {"electrons": 2.436, "holes": 2.061}, "r2scan_gap_at_one_k_point_ev": 2.266, "largest_force_left_ev_angstrom": 0.066, "structure_from_learned_potential": {"lattice_angstrom": [[9.567, 5.524, 0.0], [-9.567, 5.524, 0.0], [0.0, 0.0, 45.343]], "sites_fractional": [["Ga", 0.0041, 0.4993, 0.6187], ["Ga", 0.175, 0.8317, 0.6163], ["Ga", 0.0057, 0.0011, 0.6192], ["Ga", 0.1721, 0.3317, 0.6167], ["Ga", 0.3365, 0.6651, 0.6197], ["Ga", 0.3387, 0.167, 0.6188], ["Ga", 0.5004, 0.4978, 0.6194], ["Ga", 0.671, 0.8303, 0.6213], ["Ga", 0.5055, 0.0004, 0.6167], ["Ga", 0.6743, 0.3348, 0.6184], ["Ga", 0.8445, 0.672, 0.6196], ["Ga", 0.8412, 0.1705, 0.6171], ["N", 0.1709, 0.6619, 0.6036], ["N", 0.3388, 0.0012, 0.604], ["N", 0.1703, 0.1631, 0.6038], ["N", 0.3367, 0.501, 0.6041], ["N", 0.5059, 0.8315, 0.6057], ["N", 0.5069, 0.335, 0.605], ["N", 0.6721, 0.6652, 0.6066], ["N", 0.8354, 0.9977, 0.6057], ["N", 0.6723, 0.1666, 0.6039], ["N", 0.8387, 0.5037, 0.605], ["N", 0.0084, 0.8374, 0.6045], ["N", 0.0074, 0.3371, 0.6034], ["Ga", 0.1672, 0.6651, 0.5611], ["Ga", 0.3338, 0.0007, 0.561], ["Ga", 0.1669, 0.1656, 0.5612], ["Ga", 0.3337, 0.5006, 0.5614], ["Ga", 0.5009, 0.8324, 0.562], ["Ga", 0.5009, 0.3338, 0.5618], ["Ga", 0.6673, 0.6664, 0.5624], ["Ga", 0.8332, 0.9991, 0.562], ["Ga", 0.6674, 0.1669, 0.561], ["Ga", 0.8341, 0.5008, 0.5617], ["Ga", 0.0009, 0.8341, 0.5614], ["Ga", 0.0013, 0.3345, 0.5609], ["N", 0.0, 0.5, 0.5474], ["N", 0.1667, 0.8333, 0.5474], ["N", 0.0, 0.0, 0.5474], ["N", 0.1667, 0.3333, 0.5474], ["N", 0.3333, 0.6667, 0.5474], ["N", 0.3333, 0.1667, 0.5474], ["N", 0.5, 0.5, 0.5474], ["N", 0.6667, 0.8333, 0.5474], ["N", 0.5, 0.0, 0.5474], ["N", 0.6667, 0.3333, 0.5474], ["N", 0.8333, 0.6667, 0.5474], ["N", 0.8333, 0.1667, 0.5474], ["Ga", 0.0, 0.5, 0.5042], ["Ga", 0.1667, 0.8333, 0.5042], ["Ga", 0.0, 0.0, 0.5042], ["Ga", 0.1667, 0.3333, 0.5042], ["Ga", 0.3333, 0.6667, 0.5042], ["Ga", 0.3333, 0.1667, 0.5042], ["Ga", 0.5, 0.5, 0.5042], ["Ga", 0.6667, 0.8333, 0.5042], ["Ga", 0.5, 0.0, 0.5042], ["Ga", 0.6667, 0.3333, 0.5042], ["Ga", 0.8333, 0.6667, 0.5042], ["Ga", 0.8333, 0.1667, 0.5042], ["N", 0.1667, 0.6667, 0.4901], ["N", 0.3333, 1.0, 0.4901], ["N", 0.1667, 0.1667, 0.4901], ["N", 0.3333, 0.5, 0.4901], ["N", 0.5, 0.8333, 0.4901], ["N", 0.5, 0.3333, 0.4901], ["N", 0.6667, 0.6667, 0.4901], ["N", 0.8333, 1.0, 0.4901], ["N", 0.6667, 0.1667, 0.4901], ["N", 0.8333, 0.5, 0.4901], ["N", 0.0, 0.8333, 0.4901], ["N", 1.0, 0.3333, 0.4901], ["Ga", 0.1667, 0.6667, 0.4469], ["Ga", 0.3333, 1.0, 0.4469], ["Ga", 0.1667, 0.1667, 0.4469], ["Ga", 0.3333, 0.5, 0.4469], ["Ga", 0.5, 0.8333, 0.4469], ["Ga", 0.5, 0.3333, 0.4469], ["Ga", 0.6667, 0.6667, 0.4469], ["Ga", 0.8333, 1.0, 0.4469], ["Ga", 0.6667, 0.1667, 0.4469], ["Ga", 0.8333, 0.5, 0.4469], ["Ga", 0.0, 0.8333, 0.4469], ["Ga", 1.0, 0.3333, 0.4469], ["N", 0.0, 0.5, 0.4328], ["N", 0.1667, 0.8333, 0.4328], ["N", 0.0, 0.0, 0.4328], ["N", 0.1667, 0.3333, 0.4328], ["N", 0.3333, 0.6667, 0.4328], ["N", 0.3333, 0.1667, 0.4328], ["N", 0.5, 0.5, 0.4328], ["N", 0.6667, 0.8333, 0.4328], ["N", 0.5, 0.0, 0.4328], ["N", 0.6667, 0.3333, 0.4328], ["N", 0.8333, 0.6667, 0.4328], ["N", 0.8333, 0.1667, 0.4328], ["Ga", 0.0, 0.5, 0.3897], ["Ga", 0.1667, 0.8333, 0.3897], ["Ga", 0.0, 0.0, 0.3897], ["Ga", 0.1667, 0.3333, 0.3897], ["Ga", 0.3333, 0.6667, 0.3897], ["Ga", 0.3333, 0.1667, 0.3897], ["Ga", 0.5, 0.5, 0.3897], ["Ga", 0.6667, 0.8333, 0.3897], ["Ga", 0.5, 0.0, 0.3897], ["Ga", 0.6667, 0.3333, 0.3897], ["Ga", 0.8333, 0.6667, 0.3897], ["Ga", 0.8333, 0.1667, 0.3897], ["N", 0.1667, 0.6667, 0.3756], ["N", 0.3333, 1.0, 0.3756], ["N", 0.1667, 0.1667, 0.3756], ["N", 0.3333, 0.5, 0.3756], ["N", 0.5, 0.8333, 0.3756], ["N", 0.5, 0.3333, 0.3756], ["N", 0.6667, 0.6667, 0.3756], ["N", 0.8333, 1.0, 0.3756], ["N", 0.6667, 0.1667, 0.3756], ["N", 0.8333, 0.5, 0.3756], ["N", 0.0, 0.8333, 0.3756], ["N", 1.0, 0.3333, 0.3756], ["H", 0.3333, 1.0, 0.3531], ["H", 0.1667, 0.1667, 0.3531], ["H", 0.3333, 0.5, 0.3531], ["H", 0.5, 0.8333, 0.3531], ["H", 0.6667, 0.6667, 0.3531], ["H", 0.6667, 0.1667, 0.3531], ["H", 0.8333, 0.5, 0.3531], ["H", 0.0, 0.8333, 0.3531], ["H", 1.0, 0.3333, 0.3531], ["Ga", 0.0027, 0.5021, 0.0001], ["Ga", 0.1711, 0.8342, 0.0009], ["Ga", 0.9965, 0.9998, 0.0042], ["Ga", 0.1649, 0.331, 0.9999], ["Ga", 0.3276, 0.661, 0.9963], ["Ga", 0.3314, 0.171, 0.0019], ["Ga", 0.5016, 0.5051, 0.9996], ["Ga", 0.6681, 0.8408, 0.0013], ["Ga", 0.4989, 0.0027, 0.0019], ["Ga", 0.6661, 0.3331, 0.9978], ["Ga", 0.8343, 0.6634, 0.9981], ["Ga", 0.8342, 0.1726, 0.9991], ["N", 0.1699, 0.6667, 0.0144], ["N", 0.3348, 0.0055, 0.0154], ["N", 0.1652, 0.1678, 0.0156], ["N", 0.3326, 0.5001, 0.0131], ["N", 0.4934, 0.8293, 0.0124], ["N", 0.5007, 0.3372, 0.0136], ["N", 0.6717, 0.6729, 0.0132], ["N", 0.8322, 0.006, 0.0161], ["N", 0.6653, 0.1696, 0.0145], ["N", 0.8334, 0.4982, 0.0136], ["N", 0.9996, 0.8303, 0.0135], ["N", 0.0013, 0.3355, 0.0139], ["Ga", 0.1677, 0.6663, 0.0571], ["Ga", 0.3336, 0.0008, 0.0579], ["Ga", 0.1671, 0.1677, 0.0581], ["Ga", 0.3333, 0.5005, 0.0565], ["Ga", 0.4981, 0.8317, 0.0567], ["Ga", 0.501, 0.3342, 0.0568], ["Ga", 0.6681, 0.6675, 0.0567], ["Ga", 0.8327, 0.0014, 0.0582], ["Ga", 0.6672, 0.168, 0.0571], ["Ga", 0.8333, 0.4994, 0.0567], ["Ga", 0.9996, 0.8316, 0.0571], ["Ga", 0.9999, 0.3333, 0.0569], ["N", 0.0, 0.5, 0.0714], ["N", 0.1667, 0.8333, 0.0714], ["N", 0.0, 0.0, 0.0714], ["N", 0.1667, 0.3333, 0.0714], ["N", 0.3333, 0.6667, 0.0714], ["N", 0.3333, 0.1667, 0.0714], ["N", 0.5, 0.5, 0.0714], ["N", 0.6667, 0.8333, 0.0714], ["N", 0.5, 0.0, 0.0714], ["N", 0.6667, 0.3333, 0.0714], ["N", 0.8333, 0.6667, 0.0714], ["N", 0.8333, 0.1667, 0.0714], ["Ga", 0.0, 0.5, 0.1146], ["Ga", 0.1667, 0.8333, 0.1146], ["Ga", 0.0, 0.0, 0.1146], ["Ga", 0.1667, 0.3333, 0.1146], ["Ga", 0.3333, 0.6667, 0.1146], ["Ga", 0.3333, 0.1667, 0.1146], ["Ga", 0.5, 0.5, 0.1146], ["Ga", 0.6667, 0.8333, 0.1146], ["Ga", 0.5, 0.0, 0.1146], ["Ga", 0.6667, 0.3333, 0.1146], ["Ga", 0.8333, 0.6667, 0.1146], ["Ga", 0.8333, 0.1667, 0.1146], ["N", 0.1667, 0.6667, 0.1287], ["N", 0.3333, 1.0, 0.1287], ["N", 0.1667, 0.1667, 0.1287], ["N", 0.3333, 0.5, 0.1287], ["N", 0.5, 0.8333, 0.1287], ["N", 0.5, 0.3333, 0.1287], ["N", 0.6667, 0.6667, 0.1287], ["N", 0.8333, 1.0, 0.1287], ["N", 0.6667, 0.1667, 0.1287], ["N", 0.8333, 0.5, 0.1287], ["N", 0.0, 0.8333, 0.1287], ["N", 1.0, 0.3333, 0.1287], ["Ga", 0.1667, 0.6667, 0.1718], ["Ga", 0.3333, 1.0, 0.1718], ["Ga", 0.1667, 0.1667, 0.1718], ["Ga", 0.3333, 0.5, 0.1718], ["Ga", 0.5, 0.8333, 0.1718], ["Ga", 0.5, 0.3333, 0.1718], ["Ga", 0.6667, 0.6667, 0.1718], ["Ga", 0.8333, 1.0, 0.1718], ["Ga", 0.6667, 0.1667, 0.1718], ["Ga", 0.8333, 0.5, 0.1718], ["Ga", 0.0, 0.8333, 0.1718], ["Ga", 1.0, 0.3333, 0.1718], ["N", 0.0, 0.5, 0.1859], ["N", 0.1667, 0.8333, 0.1859], ["N", 0.0, 0.0, 0.1859], ["N", 0.1667, 0.3333, 0.1859], ["N", 0.3333, 0.6667, 0.1859], ["N", 0.3333, 0.1667, 0.1859], ["N", 0.5, 0.5, 0.1859], ["N", 0.6667, 0.8333, 0.1859], ["N", 0.5, 0.0, 0.1859], ["N", 0.6667, 0.3333, 0.1859], ["N", 0.8333, 0.6667, 0.1859], ["N", 0.8333, 0.1667, 0.1859], ["Ga", 0.0, 0.5, 0.2291], ["Ga", 0.1667, 0.8333, 0.2291], ["Ga", 0.0, 0.0, 0.2291], ["Ga", 0.1667, 0.3333, 0.2291], ["Ga", 0.3333, 0.6667, 0.2291], ["Ga", 0.3333, 0.1667, 0.2291], ["Ga", 0.5, 0.5, 0.2291], ["Ga", 0.6667, 0.8333, 0.2291], ["Ga", 0.5, 0.0, 0.2291], ["Ga", 0.6667, 0.3333, 0.2291], ["Ga", 0.8333, 0.6667, 0.2291], ["Ga", 0.8333, 0.1667, 0.2291], ["N", 0.1667, 0.6667, 0.2432], ["N", 0.3333, 1.0, 0.2432], ["N", 0.1667, 0.1667, 0.2432], ["N", 0.3333, 0.5, 0.2432], ["N", 0.5, 0.8333, 0.2432], ["N", 0.5, 0.3333, 0.2432], ["N", 0.6667, 0.6667, 0.2432], ["N", 0.8333, 1.0, 0.2432], ["N", 0.6667, 0.1667, 0.2432], ["N", 0.8333, 0.5, 0.2432], ["N", 0.0, 0.8333, 0.2432], ["N", 1.0, 0.3333, 0.2432], ["H", 0.3333, 1.0, 0.2657], ["H", 0.1667, 0.1667, 0.2657], ["H", 0.3333, 0.5, 0.2657], ["H", 0.5, 0.8333, 0.2657], ["H", 0.6667, 0.6667, 0.2657], ["H", 0.6667, 0.1667, 0.2657], ["H", 0.8333, 0.5, 0.2657], ["H", 0.0, 0.8333, 0.2657], ["H", 1.0, 0.3333, 0.2657], ["O", 0.2587, 0.1865, 0.7061], ["Al", 0.0621, 0.3121, 0.7422], ["Al", 0.3256, 0.7573, 0.8609], ["O", 0.1986, 0.8071, 0.8524], ["Al", 0.3523, 0.8469, 0.6774], ["Be", 0.1689, 0.5448, 0.7857], ["O", 0.3202, 0.0015, 0.9109], ["O", 0.5106, 0.7172, 0.9207], ["Be", 0.7047, 0.1284, 0.8862], ["O", 0.8874, 0.4026, 0.7173], ["O", 0.8212, 0.8544, 0.9203], ["O", 0.4463, 0.8477, 0.8301], ["O", 0.5889, 0.4673, 0.7276], ["O", 0.2927, 0.1407, 0.9608], ["Al", 0.6662, 0.8385, 0.9043], ["Be", 0.1635, 0.446, 0.8363], ["O", 0.61, 0.2003, 0.8991], ["O", 0.5921, 0.6903, 0.7212], ["Al", 0.5312, 0.2894, 0.7366], ["Be", 0.8394, 0.9291, 0.9497], ["O", 0.6891, 0.8099, 0.6631], ["O", 0.8735, 0.2384, 0.8888], ["Al", 0.0037, 0.9663, 0.8446], ["O", 0.8713, 0.4561, 0.9142], ["O", 0.9355, 0.8284, 0.8712], ["O", 0.0361, 0.2617, 0.7063], ["Be", 0.3739, 0.7178, 0.9259], ["Be", 0.3354, 0.1083, 0.6907], ["Al", 0.9622, 0.6079, 0.9377], ["O", 0.5573, 0.3579, 0.8005], ["Al", 0.575, 0.5283, 0.8036], ["O", 0.8077, 0.1884, 0.9598], ["O", 0.2191, 0.8481, 0.9625], ["O", 0.6976, 0.906, 0.9623], ["O", 0.4318, 0.4805, 0.7713], ["O", 0.6565, 0.8076, 0.8657], ["Be", 0.1475, 0.4697, 0.9462], ["Al", 0.8597, 0.8458, 0.6803], ["Be", 0.2632, 0.9684, 0.8409], ["Al", 0.3385, 0.0118, 0.9491], ["O", 0.1661, 0.247, 0.7596], ["O", 0.3049, 0.2515, 0.8157], ["Al", 0.4603, 0.522, 0.7338], ["O", 0.5009, 0.6259, 0.8205], ["Be", 0.1047, 0.6985, 0.83], ["O", 0.8913, 0.187, 0.7545], ["O", 0.0975, 0.0649, 0.912], ["Al", 0.7251, 0.954, 0.8406], ["O", 0.1703, 0.6727, 0.8017], ["O", 0.9476, 0.6509, 0.7587], ["O", 0.3393, 0.4684, 0.7047], ["O", 0.6937, 0.8695, 0.8065], ["O", 0.2022, 0.446, 0.8034], ["Al", 0.4337, 0.1355, 0.886], ["O", 0.7007, 0.3116, 0.658], ["Al", 0.0324, 0.677, 0.6739], ["Be", 0.5177, 0.7702, 0.8065], ["O", 0.6108, 0.455, 0.9125], ["O", 0.2985, 0.9532, 0.6981], ["O", 0.4513, 0.4841, 0.6588], ["O", 0.3573, 0.679, 0.6613], ["O", 0.155, 0.3152, 0.9587], ["O", 0.5287, 0.5325, 0.9595], ["Al", 0.6701, 0.2942, 0.7927], ["Al", 0.2146, 0.1297, 0.7423], ["O", 0.472, 0.8409, 0.7059], ["Be", 0.9209, 0.462, 0.8258], ["Be", 0.4649, 0.3983, 0.8981], ["Al", 0.6899, 0.3533, 0.9201], ["O", 0.1066, 0.4886, 0.7541], ["O", 0.4953, 0.9989, 0.6579], ["O", 0.5532, 0.1283, 0.8055], ["O", 0.8277, 0.6271, 0.957], ["Al", 0.9689, 0.2354, 0.8584], ["Be", 0.2176, 0.8355, 0.9068], ["O", 0.7375, 0.6376, 0.7855], ["O", 0.1731, 0.2968, 0.6566], ["O", 0.311, 0.7655, 0.9012], ["O", 0.3797, 0.1896, 0.7599], ["Be", 0.7994, 0.8146, 0.794], ["O", 0.8681, 0.8957, 0.7635], ["Be", 0.6029, 0.6715, 0.8466], ["Al", 0.4008, 0.1655, 0.8], ["Al", 0.5856, 0.1588, 0.6782], ["O", 0.724, 0.1675, 0.698], ["Be", 0.6923, 0.6258, 0.7203], ["O", 0.9845, 0.0063, 0.6615], ["O", 0.6511, 0.0064, 0.7464], ["Al", 0.012, 0.1755, 0.6741], ["O", 0.1087, 0.4399, 0.9123], ["Be", 0.5305, 0.0348, 0.8351], ["O", 0.3722, 0.4599, 0.9083], ["Be", 0.9492, 0.3745, 0.9066], ["O", 0.5034, 0.0233, 0.9598], ["O", 0.8913, 0.2127, 0.6562], ["O", 0.9132, 0.0623, 0.8458], ["O", 0.316, 0.8778, 0.7519], ["O", 0.4963, 0.2, 0.7036], ["Al", 0.8587, 0.6932, 0.8445], ["O", 0.3545, 0.1876, 0.6586], ["O", 0.44, 0.7788, 0.7775], ["O", 0.1175, 0.9436, 0.7394], ["O", 0.9821, 0.5037, 0.6605], ["O", 0.6676, 0.999, 0.909], ["Al", 0.7598, 0.2079, 0.7352], ["O", 0.6784, 0.5874, 0.8433], ["Al", 0.665, 0.0393, 0.9463], ["O", 0.0958, 0.6989, 0.7106], ["O", 0.0406, 0.5274, 0.9598], ["O", 0.2589, 0.5731, 0.8589], ["Al", 0.6279, 0.8375, 0.6981], ["O", 0.1804, 0.0522, 0.8505], ["Be", 0.6458, 0.5042, 0.9472], ["O", 0.845, 0.7352, 0.7128], ["O", 0.1897, 0.7914, 0.6553], ["Al", 0.278, 0.3529, 0.7893], ["O", 0.6635, 0.2713, 0.754], ["Al", 0.9888, 0.8845, 0.9076], ["O", 0.8079, 0.9519, 0.708], ["O", 0.9909, 0.3805, 0.8371], ["Al", 0.8103, 0.001, 0.7464], ["O", 0.1594, 0.3102, 0.8603], ["O", 0.6748, 0.0737, 0.8518], ["Al", 0.009, 0.5584, 0.7357], ["Al", 0.1396, 0.1499, 0.9456], ["O", 0.9511, 0.6049, 0.8384], ["O", 0.9182, 0.8354, 0.8176], ["Al", 0.235, 0.4499, 0.8874], ["O", 0.3946, 0.2697, 0.8771], ["Al", 0.3191, 0.8408, 0.7916], ["O", 0.4188, 0.0492, 0.8538], ["O", 0.0555, 0.7662, 0.916], ["Be", 0.2165, 0.8798, 0.7266], ["Be", 0.3835, 0.5631, 0.6755], ["Al", 0.4734, 0.8782, 0.7447], ["O", 0.9021, 0.7197, 0.6599], ["Be", 0.8374, 0.5751, 0.7828], ["Al", 0.8601, 0.334, 0.6791], ["O", 0.2837, 0.9751, 0.8052], ["O", 0.3102, 0.6081, 0.9538], ["Be", 0.2683, 0.2191, 0.8517], ["O", 0.6485, 0.3569, 0.9581], ["Be", 0.4441, 0.5675, 0.9362], ["Al", 0.9465, 0.8065, 0.7457], ["O", 0.8353, 0.4387, 0.7972], ["O", 0.9849, 0.0134, 0.964], ["Al", 0.3212, 0.3203, 0.6779]]}, "structure_after_r2scan": {"lattice_angstrom": [[9.567, 5.524, 0.0], [-9.567, 5.524, 0.0], [0.0, 0.0, 45.343]], "sites_fractional": [["Ga", 0.0018, 0.4987, 0.619], ["Ga", 0.1721, 0.8308, 0.6166], ["Ga", 0.0032, 0.0005, 0.6197], ["Ga", 0.1694, 0.331, 0.6171], ["Ga", 0.3339, 0.6642, 0.6197], ["Ga", 0.336, 0.166, 0.619], ["Ga", 0.4977, 0.4968, 0.6197], ["Ga", 0.6682, 0.8296, 0.6215], ["Ga", 0.5029, 0.9996, 0.617], ["Ga", 0.6719, 0.3341, 0.6186], ["Ga", 0.8415, 0.671, 0.6198], ["Ga", 0.8385, 0.1696, 0.6174], ["N", 0.1685, 0.6614, 0.6036], ["N", 0.3362, 0.0003, 0.6041], ["N", 0.1679, 0.1627, 0.604], ["N", 0.3342, 0.4999, 0.6041], ["N", 0.5037, 0.8311, 0.6057], ["N", 0.5045, 0.3342, 0.6051], ["N", 0.6696, 0.6646, 0.6067], ["N", 0.8333, 0.9972, 0.6058], ["N", 0.67, 0.166, 0.604], ["N", 0.8365, 0.503, 0.605], ["N", 0.0059, 0.8369, 0.6046], ["N", 0.005, 0.3364, 0.6036], ["Ga", 0.1669, 0.665, 0.5612], ["Ga", 0.3335, 0.0006, 0.5612], ["Ga", 0.1666, 0.1655, 0.5614], ["Ga", 0.3333, 0.5004, 0.5615], ["Ga", 0.5008, 0.8325, 0.5621], ["Ga", 0.5007, 0.3338, 0.562], ["Ga", 0.667, 0.6663, 0.5626], ["Ga", 0.833, 0.9991, 0.5622], ["Ga", 0.6672, 0.1668, 0.5612], ["Ga", 0.8339, 0.5008, 0.5618], ["Ga", 0.0007, 0.8343, 0.5616], ["Ga", 0.0012, 0.3346, 0.5611], ["N", 0.0, 0.5, 0.5474], ["N", 0.1667, 0.8333, 0.5474], ["N", 0.0, 0.0, 0.5474], ["N", 0.1667, 0.3333, 0.5474], ["N", 0.3333, 0.6667, 0.5474], ["N", 0.3333, 0.1667, 0.5474], ["N", 0.5, 0.5, 0.5474], ["N", 0.6667, 0.8333, 0.5474], ["N", 0.5, 0.0, 0.5474], ["N", 0.6667, 0.3333, 0.5474], ["N", 0.8333, 0.6667, 0.5474], ["N", 0.8333, 0.1667, 0.5474], ["Ga", 0.0, 0.5, 0.5042], ["Ga", 0.1667, 0.8333, 0.5042], ["Ga", 0.0, 0.0, 0.5042], ["Ga", 0.1667, 0.3333, 0.5042], ["Ga", 0.3333, 0.6667, 0.5042], ["Ga", 0.3333, 0.1667, 0.5042], ["Ga", 0.5, 0.5, 0.5042], ["Ga", 0.6667, 0.8333, 0.5042], ["Ga", 0.5, 0.0, 0.5042], ["Ga", 0.6667, 0.3333, 0.5042], ["Ga", 0.8333, 0.6667, 0.5042], ["Ga", 0.8333, 0.1667, 0.5042], ["N", 0.1667, 0.6667, 0.4901], ["N", 0.3333, 1.0, 0.4901], ["N", 0.1667, 0.1667, 0.4901], ["N", 0.3333, 0.5, 0.4901], ["N", 0.5, 0.8333, 0.4901], ["N", 0.5, 0.3333, 0.4901], ["N", 0.6667, 0.6667, 0.4901], ["N", 0.8333, 1.0, 0.4901], ["N", 0.6667, 0.1667, 0.4901], ["N", 0.8333, 0.5, 0.4901], ["N", 0.0, 0.8333, 0.4901], ["N", 1.0, 0.3333, 0.4901], ["Ga", 0.1667, 0.6667, 0.4469], ["Ga", 0.3333, 1.0, 0.4469], ["Ga", 0.1667, 0.1667, 0.4469], ["Ga", 0.3333, 0.5, 0.4469], ["Ga", 0.5, 0.8333, 0.4469], ["Ga", 0.5, 0.3333, 0.4469], ["Ga", 0.6667, 0.6667, 0.4469], ["Ga", 0.8333, 1.0, 0.4469], ["Ga", 0.6667, 0.1667, 0.4469], ["Ga", 0.8333, 0.5, 0.4469], ["Ga", 0.0, 0.8333, 0.4469], ["Ga", 1.0, 0.3333, 0.4469], ["N", 0.0, 0.5, 0.4328], ["N", 0.1667, 0.8333, 0.4328], ["N", 0.0, 0.0, 0.4328], ["N", 0.1667, 0.3333, 0.4328], ["N", 0.3333, 0.6667, 0.4328], ["N", 0.3333, 0.1667, 0.4328], ["N", 0.5, 0.5, 0.4328], ["N", 0.6667, 0.8333, 0.4328], ["N", 0.5, 0.0, 0.4328], ["N", 0.6667, 0.3333, 0.4328], ["N", 0.8333, 0.6667, 0.4328], ["N", 0.8333, 0.1667, 0.4328], ["Ga", 0.0, 0.5, 0.3897], ["Ga", 0.1667, 0.8333, 0.3897], ["Ga", 0.0, 0.0, 0.3897], ["Ga", 0.1667, 0.3333, 0.3897], ["Ga", 0.3333, 0.6667, 0.3897], ["Ga", 0.3333, 0.1667, 0.3897], ["Ga", 0.5, 0.5, 0.3897], ["Ga", 0.6667, 0.8333, 0.3897], ["Ga", 0.5, 0.0, 0.3897], ["Ga", 0.6667, 0.3333, 0.3897], ["Ga", 0.8333, 0.6667, 0.3897], ["Ga", 0.8333, 0.1667, 0.3897], ["N", 0.1667, 0.6667, 0.3756], ["N", 0.3333, 1.0, 0.3756], ["N", 0.1667, 0.1667, 0.3756], ["N", 0.3333, 0.5, 0.3756], ["N", 0.5, 0.8333, 0.3756], ["N", 0.5, 0.3333, 0.3756], ["N", 0.6667, 0.6667, 0.3756], ["N", 0.8333, 1.0, 0.3756], ["N", 0.6667, 0.1667, 0.3756], ["N", 0.8333, 0.5, 0.3756], ["N", 0.0, 0.8333, 0.3756], ["N", 1.0, 0.3333, 0.3756], ["H", 0.3333, 1.0, 0.3531], ["H", 0.1667, 0.1667, 0.3531], ["H", 0.3333, 0.5, 0.3531], ["H", 0.5, 0.8333, 0.3531], ["H", 0.6667, 0.6667, 0.3531], ["H", 0.6667, 0.1667, 0.3531], ["H", 0.8333, 0.5, 0.3531], ["H", 0.0, 0.8333, 0.3531], ["H", 1.0, 0.3333, 0.3531], ["Ga", 0.9995, 0.5016, 0.0002], ["Ga", 0.1686, 0.8331, 0.0007], ["Ga", 0.9937, 0.9985, 0.0041], ["Ga", 0.1622, 0.3294, 0.9995], ["Ga", 0.3245, 0.66, 0.9964], ["Ga", 0.3285, 0.1697, 0.0016], ["Ga", 0.4984, 0.5046, 0.9995], ["Ga", 0.6656, 0.8408, 0.0014], ["Ga", 0.4965, 0.0023, 0.0019], ["Ga", 0.663, 0.3325, 0.9977], ["Ga", 0.8309, 0.6625, 0.9981], ["Ga", 0.8317, 0.1723, 0.9988], ["N", 0.1673, 0.666, 0.0144], ["N", 0.3324, 0.0047, 0.0152], ["N", 0.1627, 0.1665, 0.0156], ["N", 0.3296, 0.4992, 0.0131], ["N", 0.4908, 0.8289, 0.0125], ["N", 0.4978, 0.3366, 0.0135], ["N", 0.6689, 0.6723, 0.0132], ["N", 0.8302, 0.006, 0.0161], ["N", 0.6631, 0.1691, 0.0144], ["N", 0.8305, 0.4974, 0.0135], ["N", 0.9974, 0.8293, 0.0135], ["N", 0.9992, 0.3351, 0.0137], ["Ga", 0.1674, 0.6662, 0.057], ["Ga", 0.3333, 0.0008, 0.0578], ["Ga", 0.1668, 0.1676, 0.058], ["Ga", 0.3328, 0.5002, 0.0565], ["Ga", 0.4977, 0.8317, 0.0567], ["Ga", 0.5005, 0.334, 0.0567], ["Ga", 0.6678, 0.6675, 0.0567], ["Ga", 0.8326, 0.0016, 0.0581], ["Ga", 0.6669, 0.168, 0.057], ["Ga", 0.8329, 0.4993, 0.0566], ["Ga", 0.9993, 0.8315, 0.057], ["Ga", 0.9997, 0.3332, 0.0568], ["N", 0.0, 0.5, 0.0714], ["N", 0.1667, 0.8333, 0.0714], ["N", 0.0, 0.0, 0.0714], ["N", 0.1667, 0.3333, 0.0714], ["N", 0.3333, 0.6667, 0.0714], ["N", 0.3333, 0.1667, 0.0714], ["N", 0.5, 0.5, 0.0714], ["N", 0.6667, 0.8333, 0.0714], ["N", 0.5, 0.0, 0.0714], ["N", 0.6667, 0.3333, 0.0714], ["N", 0.8333, 0.6667, 0.0714], ["N", 0.8333, 0.1667, 0.0714], ["Ga", 0.0, 0.5, 0.1146], ["Ga", 0.1667, 0.8333, 0.1146], ["Ga", 0.0, 0.0, 0.1146], ["Ga", 0.1667, 0.3333, 0.1146], ["Ga", 0.3333, 0.6667, 0.1146], ["Ga", 0.3333, 0.1667, 0.1146], ["Ga", 0.5, 0.5, 0.1146], ["Ga", 0.6667, 0.8333, 0.1146], ["Ga", 0.5, 0.0, 0.1146], ["Ga", 0.6667, 0.3333, 0.1146], ["Ga", 0.8333, 0.6667, 0.1146], ["Ga", 0.8333, 0.1667, 0.1146], ["N", 0.1667, 0.6667, 0.1287], ["N", 0.3333, 1.0, 0.1287], ["N", 0.1667, 0.1667, 0.1287], ["N", 0.3333, 0.5, 0.1287], ["N", 0.5, 0.8333, 0.1287], ["N", 0.5, 0.3333, 0.1287], ["N", 0.6667, 0.6667, 0.1287], ["N", 0.8333, 1.0, 0.1287], ["N", 0.6667, 0.1667, 0.1287], ["N", 0.8333, 0.5, 0.1287], ["N", 0.0, 0.8333, 0.1287], ["N", 1.0, 0.3333, 0.1287], ["Ga", 0.1667, 0.6667, 0.1718], ["Ga", 0.3333, 1.0, 0.1718], ["Ga", 0.1667, 0.1667, 0.1718], ["Ga", 0.3333, 0.5, 0.1718], ["Ga", 0.5, 0.8333, 0.1718], ["Ga", 0.5, 0.3333, 0.1718], ["Ga", 0.6667, 0.6667, 0.1718], ["Ga", 0.8333, 1.0, 0.1718], ["Ga", 0.6667, 0.1667, 0.1718], ["Ga", 0.8333, 0.5, 0.1718], ["Ga", 0.0, 0.8333, 0.1718], ["Ga", 1.0, 0.3333, 0.1718], ["N", 0.0, 0.5, 0.1859], ["N", 0.1667, 0.8333, 0.1859], ["N", 0.0, 0.0, 0.1859], ["N", 0.1667, 0.3333, 0.1859], ["N", 0.3333, 0.6667, 0.1859], ["N", 0.3333, 0.1667, 0.1859], ["N", 0.5, 0.5, 0.1859], ["N", 0.6667, 0.8333, 0.1859], ["N", 0.5, 0.0, 0.1859], ["N", 0.6667, 0.3333, 0.1859], ["N", 0.8333, 0.6667, 0.1859], ["N", 0.8333, 0.1667, 0.1859], ["Ga", 0.0, 0.5, 0.2291], ["Ga", 0.1667, 0.8333, 0.2291], ["Ga", 0.0, 0.0, 0.2291], ["Ga", 0.1667, 0.3333, 0.2291], ["Ga", 0.3333, 0.6667, 0.2291], ["Ga", 0.3333, 0.1667, 0.2291], ["Ga", 0.5, 0.5, 0.2291], ["Ga", 0.6667, 0.8333, 0.2291], ["Ga", 0.5, 0.0, 0.2291], ["Ga", 0.6667, 0.3333, 0.2291], ["Ga", 0.8333, 0.6667, 0.2291], ["Ga", 0.8333, 0.1667, 0.2291], ["N", 0.1667, 0.6667, 0.2432], ["N", 0.3333, 1.0, 0.2432], ["N", 0.1667, 0.1667, 0.2432], ["N", 0.3333, 0.5, 0.2432], ["N", 0.5, 0.8333, 0.2432], ["N", 0.5, 0.3333, 0.2432], ["N", 0.6667, 0.6667, 0.2432], ["N", 0.8333, 1.0, 0.2432], ["N", 0.6667, 0.1667, 0.2432], ["N", 0.8333, 0.5, 0.2432], ["N", 0.0, 0.8333, 0.2432], ["N", 1.0, 0.3333, 0.2432], ["H", 0.3333, 1.0, 0.2657], ["H", 0.1667, 0.1667, 0.2657], ["H", 0.3333, 0.5, 0.2657], ["H", 0.5, 0.8333, 0.2657], ["H", 0.6667, 0.6667, 0.2657], ["H", 0.6667, 0.1667, 0.2657], ["H", 0.8333, 0.5, 0.2657], ["H", 0.0, 0.8333, 0.2657], ["H", 1.0, 0.3333, 0.2657], ["O", 0.2518, 0.1845, 0.7064], ["Al", 0.0503, 0.3068, 0.743], ["Al", 0.3145, 0.7518, 0.8607], ["O", 0.1884, 0.8031, 0.8526], ["Al", 0.345, 0.8452, 0.6777], ["Be", 0.1582, 0.5409, 0.7859], ["O", 0.3119, 0.9971, 0.9106], ["O", 0.503, 0.7152, 0.921], ["Be", 0.695, 0.1242, 0.886], ["O", 0.8784, 0.4005, 0.7171], ["O", 0.8123, 0.8509, 0.9202], ["O", 0.4338, 0.8424, 0.8298], ["O", 0.5792, 0.4637, 0.7276], ["O", 0.2868, 0.1361, 0.9607], ["Al", 0.6576, 0.8352, 0.9042], ["Be", 0.152, 0.4419, 0.8363], ["O", 0.6001, 0.1963, 0.899], ["O", 0.5832, 0.6874, 0.7213], ["Al", 0.5219, 0.2862, 0.7368], ["Be", 0.8329, 0.9257, 0.9497], ["O", 0.6824, 0.8085, 0.6632], ["O", 0.8636, 0.235, 0.8885], ["Al", 0.9926, 0.9617, 0.8447], ["O", 0.8616, 0.4523, 0.9143], ["O", 0.9251, 0.8245, 0.8713], ["O", 0.0273, 0.2562, 0.7071], ["Be", 0.3663, 0.716, 0.9259], ["Be", 0.3291, 0.1066, 0.6911], ["Al", 0.9523, 0.6043, 0.9375], ["O", 0.5475, 0.3535, 0.8003], ["Al", 0.5647, 0.5233, 0.8038], ["O", 0.8026, 0.1873, 0.9596], ["O", 0.2148, 0.8448, 0.9622], ["O", 0.6927, 0.9055, 0.9625], ["O", 0.4208, 0.4751, 0.7712], ["O", 0.6457, 0.8033, 0.8656], ["Be", 0.1399, 0.4756, 0.9458], ["Al", 0.8525, 0.8437, 0.6807], ["Be", 0.2531, 0.9645, 0.8407], ["Al", 0.3329, 0.0081, 0.9488], ["O", 0.1545, 0.2414, 0.7601], ["O", 0.2964, 0.2487, 0.8159], ["Al", 0.451, 0.519, 0.7339], ["O", 0.4893, 0.6197, 0.8206], ["Be", 0.0932, 0.6947, 0.8301], ["O", 0.8793, 0.1819, 0.755], ["O", 0.0888, 0.0604, 0.9119], ["Al", 0.7141, 0.9493, 0.8404], ["O", 0.1584, 0.6682, 0.8018], ["O", 0.9372, 0.647, 0.7587], ["O", 0.332, 0.4664, 0.7045], ["O", 0.682, 0.8641, 0.8064], ["O", 0.1916, 0.4419, 0.8034], ["Al", 0.424, 0.1318, 0.8858], ["O", 0.6943, 0.3094, 0.6582], ["Al", 0.0255, 0.6741, 0.6742], ["Be", 0.5064, 0.7636, 0.8064], ["O", 0.6018, 0.4517, 0.9125], ["O", 0.2901, 0.9509, 0.6982], ["O", 0.4453, 0.4813, 0.6588], ["O", 0.3515, 0.6763, 0.6611], ["O", 0.1503, 0.309, 0.9587], ["O", 0.5209, 0.5302, 0.9594], ["Al", 0.6604, 0.2901, 0.7927], ["Al", 0.205, 0.1265, 0.7425], ["O", 0.4621, 0.8361, 0.7059], ["Be", 0.9096, 0.4582, 0.8259], ["Be", 0.4562, 0.3956, 0.8977], ["Al", 0.6802, 0.3493, 0.9199], ["O", 0.0949, 0.4838, 0.7543], ["O", 0.4883, 0.9971, 0.658], ["O", 0.5443, 0.1242, 0.8054], ["O", 0.8204, 0.6249, 0.9571], ["Al", 0.9571, 0.2308, 0.858], ["Be", 0.2085, 0.8313, 0.9066], ["O", 0.7262, 0.6331, 0.7854], ["O", 0.1665, 0.295, 0.657], ["O", 0.3027, 0.7619, 0.901], ["O", 0.3699, 0.1849, 0.7598], ["Be", 0.7882, 0.8091, 0.7942], ["O", 0.8582, 0.8908, 0.7636], ["Be", 0.5906, 0.6657, 0.8469], ["Al", 0.3911, 0.1611, 0.8], ["Al", 0.5787, 0.1569, 0.6784], ["O", 0.7162, 0.1638, 0.6981], ["Be", 0.6832, 0.6224, 0.7204], ["O", 0.9782, 0.0046, 0.6619], ["O", 0.6401, 0.999, 0.7462], ["Al", 0.0056, 0.1739, 0.6747], ["O", 0.0994, 0.4377, 0.9123], ["Be", 0.5204, 0.0315, 0.835], ["O", 0.3642, 0.4583, 0.9078], ["Be", 0.9393, 0.3705, 0.9066], ["O", 0.4986, 0.0221, 0.9598], ["O", 0.8859, 0.2115, 0.6565], ["O", 0.9019, 0.0577, 0.8456], ["O", 0.3055, 0.8721, 0.752], ["O", 0.4893, 0.1973, 0.7039], ["Al", 0.8469, 0.6887, 0.8448], ["O", 0.3486, 0.186, 0.6588], ["O", 0.4283, 0.7712, 0.7774], ["O", 0.108, 0.9406, 0.7391], ["O", 0.9758, 0.5016, 0.6605], ["O", 0.6604, 0.9962, 0.9089], ["Al", 0.7477, 0.2007, 0.7355], ["O", 0.6668, 0.5823, 0.8435], ["Al", 0.6599, 0.0379, 0.9462], ["O", 0.0878, 0.6956, 0.7107], ["O", 0.0322, 0.526, 0.9597], ["O", 0.2471, 0.5681, 0.8589], ["Al", 0.6202, 0.8356, 0.6986], ["O", 0.1694, 0.0472, 0.8502], ["Be", 0.6371, 0.501, 0.947], ["O", 0.836, 0.7314, 0.7128], ["O", 0.1832, 0.7886, 0.6555], ["Al", 0.2676, 0.3489, 0.7896], ["O", 0.654, 0.267, 0.754], ["Al", 0.9797, 0.8806, 0.9075], ["O", 0.8003, 0.9485, 0.7084], ["O", 0.9795, 0.3762, 0.8368], ["Al", 0.8003, 0.996, 0.7469], ["O", 0.1473, 0.3061, 0.8602], ["O", 0.6637, 0.0687, 0.8517], ["Al", 0.9991, 0.5549, 0.7358], ["Al", 0.1333, 0.1453, 0.9454], ["O", 0.9397, 0.6009, 0.8387], ["O", 0.9063, 0.83, 0.8178], ["Al", 0.2243, 0.445, 0.8873], ["O", 0.3845, 0.2658, 0.8771], ["Al", 0.3096, 0.8357, 0.792], ["O", 0.409, 0.0472, 0.8535], ["O", 0.0464, 0.7622, 0.9158], ["Be", 0.2084, 0.8774, 0.7268], ["Be", 0.3772, 0.5606, 0.6755], ["Al", 0.4617, 0.8708, 0.7449], ["O", 0.8963, 0.7182, 0.66], ["Be", 0.8264, 0.5712, 0.7828], ["Al", 0.8532, 0.3317, 0.6796], ["O", 0.2749, 0.971, 0.8051], ["O", 0.3015, 0.6064, 0.9538], ["Be", 0.2585, 0.2138, 0.8515], ["O", 0.6416, 0.3552, 0.958], ["Be", 0.4368, 0.5644, 0.9359], ["Al", 0.9374, 0.803, 0.7458], ["O", 0.825, 0.4353, 0.7972], ["O", 0.9788, 0.0082, 0.9639], ["Al", 0.3149, 0.3183, 0.6782]]}, "definitions": "The barrier for holes is the channel's valence edge less the insulator's, and that for electrons is the insulator's conduction edge less the channel's. By our own rule, the glass's valence edge passes over one filled level for every 20 anions, which in oxides usually puts it 0.2 to 0.7 eV under the highest, and with nitrogen can put it further. Its conduction edge passes over up to as many empty levels that are spread over fewer than ten atoms.", "run_times": ["r²SCAN and HSE06 on the channel's crystal (4 atoms): 11 s on 16 vCPUs (Intel Xeon).", "melt, quench and vibrations of the glass with PET-MAD, 6 runs (131 atoms): 3,506 to 3,653 s each on 4 vCPUs (AMD EPYC).", "r²SCAN relaxation of the glass in the DFT code, 6 runs (131 atoms): 141 to 347 s each on 16 vCPUs (AMD EPYC, Intel Xeon).", "levels of the glass in the DFT code, once with HSE06 and twice with dielectric-dependent PBE0, 6 runs (131 atoms): 194 to 247 s each on 16 vCPUs (AMD EPYC, Intel Xeon).", "melt and quench of the insulator on the channel with PET-MAD, 10 runs (315 atoms): 1,652 to 4,198 s each on 16 vCPUs (AMD EPYC).", "r²SCAN relaxation of the stack in the DFT code, 10 runs (405 atoms): 335 to 1,091 s each on 16 vCPUs (AMD EPYC, Intel Xeon)."]}